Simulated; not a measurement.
{"formula": "CdSiP2", "space_group": "I-42d", "property": "shifts of the vibrations at Γ with pressure", "method": {"name": "harmonic modes at Γ, from force constants by perturbation theory in r²SCAN, in cells with 2% less and more volume, with the shape and atoms relaxed", "program": "The DFT code, with our own scripts for the modes and their slopes", "known_error": "In our tests on 14 insulators without moments, half of 62 measured slopes, all under 10 cm⁻¹ per GPa, were met within 0.4, and nine in ten within 1.1."}, "notes": ["A Grüneisen parameter is −d ln ν/d ln V, and a slope is that times the frequency over the bulk modulus, both at zero pressure and 0 K.", "In our tests, two codes' Grüneisen parameters differed by up to 0.15 for lines above 170 cm⁻¹, and mostly by up to 0.4 for those from 90 to 150, and none under 90 was compared. For a line near 90 cm⁻¹ that pressure softens fast, they were −5.9 and −4.4.", "Polar modes are taken at their transverse frequencies.", "The remaining notes are on the crystal's structure and ground state.", "The gap in r²SCAN is typically 20 to 30% too narrow, by our tests."], "structure": {"cell": {"a": 5.694, "c": 10.482}, "sites": [["Cd", "4a", 0, 0, 0], ["Si", "4b", 0, 0, 0.5], ["P", "8d", 0.2962, 0.25, 0.125]], "relaxed_in": "r²SCAN", "starting_structure": "a calculated one from the Open Quantum Materials Database"}, "values": {"highest_mode_slope_cm-1_per_GPa": 8.7, "highest_mode_gruneisen_parameter": 1.51, "least_gruneisen_parameter_of_modes_from_50_cm-1": -1.1, "modes": [{"frequency_cm-1": 69, "symmetry": "E", "allowed_in": "Raman and infrared", "gruneisen_parameter": -1.1, "slope_cm-1_per_GPa": -0.9, "kinetic_energy_and_motion": "Cd 83%"}, {"frequency_cm-1": 88, "symmetry": "B1", "allowed_in": "Raman", "gruneisen_parameter": 0.5, "slope_cm-1_per_GPa": 0.6, "kinetic_energy_and_motion": "Cd 93%"}, {"frequency_cm-1": 110, "symmetry": "B2", "allowed_in": "Raman and infrared", "gruneisen_parameter": 0.4, "slope_cm-1_per_GPa": 0.5, "kinetic_energy_and_motion": "Cd 38%, Si 33%, P 29%"}, {"frequency_cm-1": 154, "symmetry": "E", "allowed_in": "Raman and infrared", "gruneisen_parameter": 0.9, "slope_cm-1_per_GPa": 1.7, "kinetic_energy_and_motion": "Cd 36%, P 34%, Si 30%"}, {"frequency_cm-1": 250, "symmetry": "E", "allowed_in": "Raman and infrared", "gruneisen_parameter": 0.58, "slope_cm-1_per_GPa": 1.8, "kinetic_energy_and_motion": "P 50%, Si 38%"}, {"frequency_cm-1": 280, "symmetry": "E", "allowed_in": "Raman and infrared", "gruneisen_parameter": 1.31, "slope_cm-1_per_GPa": 4.4, "kinetic_energy_and_motion": "P 86%"}, {"frequency_cm-1": 296, "symmetry": "A2", "allowed_in": "neither Raman nor infrared", "gruneisen_parameter": 1.02, "slope_cm-1_per_GPa": 3.6, "kinetic_energy_and_motion": "P 100%"}, {"frequency_cm-1": 296, "symmetry": "B2", "allowed_in": "Raman and infrared", "gruneisen_parameter": 0.82, "slope_cm-1_per_GPa": 2.9, "kinetic_energy_and_motion": "P 85%"}, {"frequency_cm-1": 315, "symmetry": "B1", "allowed_in": "Raman", "gruneisen_parameter": 0.53, "slope_cm-1_per_GPa": 2.0, "kinetic_energy_and_motion": "P 62%, Si 31%"}, {"frequency_cm-1": 322, "symmetry": "A1", "allowed_in": "Raman", "gruneisen_parameter": 1.26, "slope_cm-1_per_GPa": 4.9, "kinetic_energy_and_motion": "P 100%"}, {"frequency_cm-1": 382, "symmetry": "A2", "allowed_in": "neither Raman nor infrared", "gruneisen_parameter": 1.36, "slope_cm-1_per_GPa": 6.2, "kinetic_energy_and_motion": "P 100%; stretches Si–P"}, {"frequency_cm-1": 442, "symmetry": "B1", "allowed_in": "Raman", "gruneisen_parameter": 1.39, "slope_cm-1_per_GPa": 7.4, "kinetic_energy_and_motion": "Si 66%, P 34%; stretches Si–P"}, {"frequency_cm-1": 446, "symmetry": "E", "allowed_in": "Raman and infrared", "gruneisen_parameter": 1.38, "slope_cm-1_per_GPa": 7.4, "kinetic_energy_and_motion": "Si 62%, P 38%; stretches Si–P"}, {"frequency_cm-1": 477, "symmetry": "E", "allowed_in": "Raman and infrared", "gruneisen_parameter": 1.44, "slope_cm-1_per_GPa": 8.3, "kinetic_energy_and_motion": "Si 53%, P 47%; stretches Si–P"}, {"frequency_cm-1": 477, "symmetry": "B2", "allowed_in": "Raman and infrared", "gruneisen_parameter": 1.51, "slope_cm-1_per_GPa": 8.7, "kinetic_energy_and_motion": "P 55%, Si 45%; stretches Si–P"}], "bulk_modulus_GPa": 83, "percent_change_of_axes_for_1_percent_of_volume": {"a": 0.31, "c": 0.38}}, "measured": ["Measured: bulk modulus 97 GPa (chalcopyrite)."], "ground_state": {"method": "r²SCAN", "program": "dft", "energy_above_hull_meV_per_atom": 0, "magnetic_order": "none"}, "notes_on_the_results": {"notes": ["A separate calculation of its harmonic spectrum, by frozen waves, found no imaginary mode at its own wavevectors."]}, "run_times": {"this_property": ["r²SCAN relaxation in a fixed cell, 7 runs (8 atoms, 245 k-points): from 12 s (1 step) to 17 s (3 steps) on 4 vCPUs (AMD EPYC), summing to 98 s.", "r²SCAN DFPT Γ-point phonons with their ground state, 3 runs (8 atoms, 5×5×5 k-mesh): 13 to 20 s each on 16 vCPUs (AMD EPYC), summing to 49 s.", "Together these used 20 vCPU-minutes."]}}